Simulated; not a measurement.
{"formula": "BaB2C2", "space_group": "P4/mbm", "property": "Bader charges", "method": {"name": "r²SCAN, with Bader's analysis of the density", "program": "our DFT code", "known_error": "In our tests on over 100 crystals, our DFT code's and VASP's mean charges of an element differed by 0.01 e in the median, and by about 0.3 e at most, in perchlorates, where our DFT code's match a calculation with all the electrons."}, "notes": ["A Bader charge is not an oxidation state: in a salt it's usually smaller, and in an alloy it also counts how the atoms share the space.", "Our own script averages the atoms' charges, and gives any maximum of the density on a bond between two like atoms of a non-metal or metalloid to those atoms.", "Electrons between the atoms, as in an electride, count as an atom's unless the density has a maximum there."], "caution": "The crystal's structure or ground state is in some doubt; see the notes after the results.", "values": {"mean_charges_e": {"Ba": 1.38, "B": 1.81, "C": -2.5}, "mean_basin_volumes_Å3": {"Ba": 24.4, "B": 3.7, "C": 17.4}}, "structure": {"cell": {"a": 5.423, "c": 4.523}, "sites": [["Ba", "2a", 0, 0, 0], ["B", "4h", 0.1403, 0.6403, 0.5], ["C", "4h", 0.3427, 0.8427, 0.5]], "relaxed_in": "r²SCAN", "starting_structure": "a calculated one from the Alexandria database"}, "ground_state": {"method": "r²SCAN", "program": "our DFT code", "energy_above_hull_meV_per_atom": 32, "magnetic_order": "none"}, "notes_on_the_results": {"notes": ["The remaining notes are on the crystal's structure and ground state.", "The ground state's bands, in r²SCAN, touch or overlap only slightly, and that functional can close a real gap."]}, "run_times": {"this_property": ["Our DFT code, r²SCAN single point with Bader charges (10 atoms, 686 k-points): 24 s on 4 vCPUs (AMD EPYC)."]}}